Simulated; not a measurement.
{"formula": "NiAl", "space_group": "P2_13", "property": "Bader charges", "method": {"name": "r²SCAN, with Bader's analysis of the density", "program": "our DFT code", "known_error": "In our tests on over 100 crystals, our DFT code's and VASP's mean charges of an element differed by 0.01 e in the median, and by about 0.3 e at most, in perchlorates, where our DFT code's match a calculation with all the electrons."}, "notes": ["A Bader charge is not an oxidation state: in a salt it's usually smaller, and in an alloy it also counts how the atoms share the space.", "Our own script averages the atoms' charges, and gives any maximum of the density on a bond between two like atoms of a non-metal or metalloid to those atoms.", "Electrons between the atoms, as in an electride, count as an atom's unless the density has a maximum there."], "values": {"mean_charges_e": {"Ni": -1.9, "Al": 1.9}, "mean_basin_volumes_Å3": {"Ni": 18.2, "Al": 5.8}}, "structure": {"cell": {"a": 4.578}, "sites": [["Ni", "4a", 0.1041, 0.1041, 0.1041], ["Al", "4a", 0.4054, 0.4054, 0.4054]], "relaxed_in": "r²SCAN", "starting_structure": "a calculated one from the Alexandria database"}, "ground_state": {"method": "r²SCAN", "program": "our DFT code", "energy_above_hull_meV_per_atom": 34, "magnetic_order": "none"}, "notes_on_the_results": {"notes": ["The remaining notes are on the crystal's structure and ground state.", "The crystal lies 34 meV per atom above another structure of this formula, a measured one (COD 9008802) in space group Pm-3m."]}, "run_times": {"this_property": ["Our DFT code, r²SCAN single point with Bader charges (8 atoms, 1,024 k-points): 46 s on 4 vCPUs (AMD EPYC)."]}}